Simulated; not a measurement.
{"formula": "Sc3ZnC2", "space_group": "P6_3/mmc", "property": "orbital make-up of the electronic states", "method": {"name": "r²SCAN, with Löwdin's projections of the states", "program": "our DFT code", "known_error": "In our tests on 61 crystals, our DFT code and VASP agreed within 0.05 eV on a centre and 1 point on a share nine times in ten, but another choice of orbitals often changes a share by 10 to 60% of itself, and typically moves a centre by 0.1 eV, or by 0.3 for an early metal's d and 0.7 for a metal's p."}, "notes": ["Our DFT code projects the states on free atoms' orbitals, made orthogonal by Löwdin's method, and our own script averages over energy, so counts and shares are approximate.", "A shell's centre is the mean energy of the middle 80% of its filled states, over all its element's atoms, and its marks are the means around their 10% and 90% points. Its count includes its share of the bonds, so a formally empty shell has one too.", "In our tests against measurement (in arXiv:1505.05245 and arXiv:2007.11150), r²SCAN put the d states of Zn and Cd 1.6 to 3.2 eV too high.", "Energies are from the Fermi level, and states are counted down to −17 eV. A shell may have gaps between its marks, so its centre is a mean and needn't be a level. Weight in a distant band can pull a mark far out, and the centre too.", "Densities of states are of both spins, and are converged to about 5%, except beside narrow peaks and in dips. Those at the Fermi level are averaged over about 0.1 eV, so beside a steep edge they take in its tail.", "The rest of the states lies in shells that aren't named, such as most elements' outer s, or in no orbital, as between the atoms. Most metals' empty p shells aren't projected on, so their neighbours' counts and shares take in part of that weight.", "The d shell of Sc is wide enough to take in part of the neighbours' states, so its weight in the filled states and at the Fermi level can be too high."], "caution": "The crystal's structure or ground state is in some doubt; see the notes after the results.", "values": {"filled_shells": {"Sc 3d": {"electrons_per_atom": 1.8, "centre_eV": null, "lower_mark_eV": null, "upper_mark_eV": -0.6}, "Zn 3d": {"electrons_per_atom": 10.0, "centre_eV": -7.4, "lower_mark_eV": -7.5, "upper_mark_eV": -7.2}, "C 2p": {"electrons_per_atom": 3.5, "centre_eV": -1.65, "lower_mark_eV": -3.0, "upper_mark_eV": -0.8}}, "states_at_the_fermi_level_per_eV_per_atom": 0.58, "mean_states_per_eV_per_atom_in_ranges_from_the_fermi_level": {"−1.5 to 0 eV": 0.77, "−0.3 to 0 eV": 0.32, "0 to 0.3 eV": 0.49, "0 to 1.5 eV": 0.43}, "shares_at_the_fermi_level_percent": {"Sc 3d": 53, "C 2p": 8, "the rest": 38}, "states_at_the_fermi_level_per_eV_per_atom_of_its_element": {"Sc 3d": 0.62, "Zn 3d": 0.006, "C 2p": 0.14}}, "structure": {"cell": {"a": 3.373, "c": 19.318}, "sites": [["Sc", "2a", 0, 0, 0], ["Sc", "4f", "1/3", "2/3", 0.1285], ["Zn", "2b", 0, 0, 0.25], ["C", "4f", "1/3", "2/3", 0.5746]], "relaxed_in": "r²SCAN", "starting_structure": "a calculated one from the Open Quantum Materials Database"}, "ground_state": {"method": "r²SCAN", "program": "our DFT code", "energy_above_hull_meV_per_atom": 132, "magnetic_order": "ferromagnetic", "kind_of_order_is_decided_in_this_method": false}, "notes_on_the_results": {"notes": ["Part of Sc 3d lies far down, among the s bands, which pull its lower mark down to −7.3 eV, and can pull its centre too, which comes out at −2.00 eV, so neither is given as a value.", "Within 1.5 eV of the Fermi level the density of states, per eV and atom and averaged over about 0.1 eV, is highest (2.11) at −1.20 eV. It stays above half of that from −1.43 to −1.07 eV. Within 1.5 eV of the Fermi level it is lowest (0.15) at −0.30 eV.", "The remaining notes are on the crystal's structure and ground state.", "The magnetic order is undecided, since the lowest states are too close to rank with confidence. DFT often gives a metal weak moments that the real one lacks, so this one's may not be real."]}, "run_times": {"this_property": ["Our DFT code, r²SCAN single point with density of states (12 atoms, 432 k-points, 1,936-point k-mesh for the density of states, spin-polarised): 57 s on 16 vCPUs (Intel Xeon)."]}}